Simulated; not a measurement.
{"series": "Core levels after adsorption of the β-diketones on bare Cu(111)", "what_changes": "the end groups", "about": "These values are gathered from the members' own records, and the series may have further members that aren't given here. A pair of members is compared in the methods that have both. The methods disagree on it if two put it in opposite orders, each by more than any stated margin, and it's otherwise too close to tell if one is within that margin. Signs are counted likewise. A percentage is null where the mean size is within the margin. Agreement between methods doesn't show that they're right.", "quantities": [{"quantity": "O 1s binding energy from the Fermi level, in eV", "methods_and_checks": ["Plane-wave PAW DFT in VASP 6.6.1, as the difference of total energies with and without a core hole, corrected on a surface for the hole's periodic images. Each functional takes the same structure, which r²SCAN+rVV10 in our DFT code relaxed, mostly from a learned potential's proposal. Each element's binding energies are tied to one measured line, so the functionals' agreement on their size shows little, and it's their changes between members that test them. The runs have a frozen core, and on our test molecules r²SCAN's 2p shifts of Al, Si, P and S were on average 6 to 7% larger than all-electron PySCF's, by up to 0.6 eV, and some metals' were off by as large a share or more. A small shift whose initial- and final-state parts nearly cancel can be off by a larger one. A member with unlike atoms of an element gives the sort that its note names. Unless the quantity names an element, that atom can be of another element from one member to the next, as the one that binds comes first. Outside metals each face has its own zero, its vacuum level, so a change of binding energy between faces includes that of their potentials, and spectra wouldn't show it as it stands. Members can differ in their site and coverage, and their own records have the known errors."], "members": [{"member": "Hacac", "note": "1s of O in Hacac, bonded to C, and to Cu of the surface; its sort is unchecked against measurements", "r²SCAN": 531.33, "RPBE": 531.24, "PBEsol": 531.35}, {"member": "Hhfac", "note": "1s of O in Hhfac, bonded to H and C, and to Cu of the surface; its sort is unchecked against measurements", "r²SCAN": 532.33, "RPBE": 532.32, "PBEsol": 532.38}, {"member": "Hthd", "note": "1s of O in Hthd, bonded to C, and to Cu of the surface; its sort is unchecked against measurements", "r²SCAN": 531.35, "RPBE": 531.25, "PBEsol": 531.36}], "agreement": {"margin": 0.1, "all methods": {"on_each_member's_sign": {"agree": 3, "disagree": 0}, "on_each_pair's_order": {"agree": 2, "disagree": 0, "too_close_to_tell": 1}}, "RPBE against r²SCAN": {"on_each_member's_sign": {"agree": 3, "disagree": 0}, "on_each_pair's_order": {"agree": 2, "disagree": 0, "too_close_to_tell": 1}, "mean_difference": -0.0667, "mean_absolute_difference_as_percent_of_the_mean_size": 0.0, "mean_absolute_difference_in_changes_between_members_as_percent_of_their_mean_size": 9.0}, "PBEsol against r²SCAN": {"on_each_member's_sign": {"agree": 3, "disagree": 0}, "on_each_pair's_order": {"agree": 2, "disagree": 0, "too_close_to_tell": 1}, "mean_difference": 0.0267, "mean_absolute_difference_as_percent_of_the_mean_size": 0.0, "mean_absolute_difference_in_changes_between_members_as_percent_of_their_mean_size": 4.0}}}, {"quantity": "shift of the named atom's line from the free molecule's, in eV", "methods_and_checks": ["Plane-wave PAW DFT in VASP 6.6.1, as the difference of total energies with and without a core hole, corrected on a surface for the hole's periodic images. Each functional takes the same structure, which r²SCAN+rVV10 in our DFT code relaxed, mostly from a learned potential's proposal. Each element's binding energies are tied to one measured line, so the functionals' agreement on their size shows little, and it's their changes between members that test them. The runs have a frozen core, and on our test molecules r²SCAN's 2p shifts of Al, Si, P and S were on average 6 to 7% larger than all-electron PySCF's, by up to 0.6 eV, and some metals' were off by as large a share or more. A small shift whose initial- and final-state parts nearly cancel can be off by a larger one. A member with unlike atoms of an element gives the sort that its note names. Unless the quantity names an element, that atom can be of another element from one member to the next, as the one that binds comes first. Outside metals each face has its own zero, its vacuum level, so a change of binding energy between faces includes that of their potentials, and spectra wouldn't show it as it stands. Members can differ in their site and coverage, and their own records have the known errors."], "members": [{"member": "Hacac", "note": "1s of O in Hacac, bonded to C, and to Cu of the surface; counted from free Hacac's O bonded to C; its sort is unchecked against measurements", "r²SCAN": -1.03, "RPBE": -1.28, "PBEsol": -1.06}, {"member": "Hhfac", "note": "1s of O in Hhfac, bonded to H and C, and to Cu of the surface; counted from free Hhfac's O bonded to H and C; its sort is unchecked against measurements", "r²SCAN": -3.26, "RPBE": -3.28, "PBEsol": -3.1}, {"member": "Hthd", "note": "1s of O in Hthd, bonded to C, and to Cu of the surface; counted from free Hthd's O bonded to C; its sort is unchecked against measurements", "r²SCAN": -0.76, "RPBE": -0.99, "PBEsol": -0.8}], "agreement": {"margin": 0.1, "all methods": {"on_each_member's_sign": {"agree": 3, "disagree": 0}, "on_each_pair's_order": {"agree": 3, "disagree": 0}}, "RPBE against r²SCAN": {"on_each_member's_sign": {"agree": 3, "disagree": 0}, "on_each_pair's_order": {"agree": 3, "disagree": 0}, "mean_difference": -0.167, "mean_absolute_difference_as_percent_of_the_mean_size": 9.9, "mean_absolute_difference_in_changes_between_members_as_percent_of_their_mean_size": 9.2}, "PBEsol against r²SCAN": {"on_each_member's_sign": {"agree": 3, "disagree": 0}, "on_each_pair's_order": {"agree": 3, "disagree": 0}, "mean_difference": 0.03, "mean_absolute_difference_as_percent_of_the_mean_size": 4.6, "mean_absolute_difference_in_changes_between_members_as_percent_of_their_mean_size": 8.0}}}, {"quantity": "C 1s binding energy from the Fermi level, in eV", "methods_and_checks": ["Plane-wave PAW DFT in VASP 6.6.1, as the difference of total energies with and without a core hole, corrected on a surface for the hole's periodic images. Each functional takes the same structure, which r²SCAN+rVV10 in our DFT code relaxed, mostly from a learned potential's proposal. Each element's binding energies are tied to one measured line, so the functionals' agreement on their size shows little, and it's their changes between members that test them. The runs have a frozen core, and on our test molecules r²SCAN's 2p shifts of Al, Si, P and S were on average 6 to 7% larger than all-electron PySCF's, by up to 0.6 eV, and some metals' were off by as large a share or more. A small shift whose initial- and final-state parts nearly cancel can be off by a larger one. A member with unlike atoms of an element gives the sort that its note names. Unless the quantity names an element, that atom can be of another element from one member to the next, as the one that binds comes first. Outside metals each face has its own zero, its vacuum level, so a change of binding energy between faces includes that of their potentials, and spectra wouldn't show it as it stands. Members can differ in their site and coverage, and their own records have the known errors."], "members": [{"member": "Hacac", "note": "1s of C in Hacac, bonded to O and 2 C; its sort is unchecked against measurements", "r²SCAN": 285.86, "RPBE": 285.69, "PBEsol": 285.84}, {"member": "Hhfac", "note": "1s of C in Hhfac, bonded to O and 2 C, and to Cu of the surface; the mean of 1 at 285.33 and 1 at 285.71 in r²SCAN; its sort is unchecked against measurements", "r²SCAN": 285.52, "RPBE": 285.49, "PBEsol": 285.62}, {"member": "Hthd", "note": "1s of C in Hthd, bonded to O and 2 C; its sort is unchecked against measurements", "r²SCAN": 285.85, "RPBE": 285.69, "PBEsol": 285.83}], "agreement": {"margin": 0.1, "all methods": {"on_each_member's_sign": {"agree": 3, "disagree": 0}, "on_each_pair's_order": {"agree": 2, "disagree": 0, "too_close_to_tell": 1}}, "RPBE against r²SCAN": {"on_each_member's_sign": {"agree": 3, "disagree": 0}, "on_each_pair's_order": {"agree": 2, "disagree": 0, "too_close_to_tell": 1}, "mean_difference": -0.12, "mean_absolute_difference_as_percent_of_the_mean_size": 0.0, "mean_absolute_difference_in_changes_between_members_as_percent_of_their_mean_size": 41.2}, "PBEsol against r²SCAN": {"on_each_member's_sign": {"agree": 3, "disagree": 0}, "on_each_pair's_order": {"agree": 2, "disagree": 0, "too_close_to_tell": 1}, "mean_difference": 0.02, "mean_absolute_difference_as_percent_of_the_mean_size": 0.0, "mean_absolute_difference_in_changes_between_members_as_percent_of_their_mean_size": 35.3}}}, {"quantity": "shift from the substrate's own line, of a surface atom that the species has changed, in eV", "methods_and_checks": ["Plane-wave PAW DFT in VASP 6.6.1, as the difference of total energies with and without a core hole, corrected on a surface for the hole's periodic images. Each functional takes the same structure, which r²SCAN+rVV10 in our DFT code relaxed, mostly from a learned potential's proposal. Each element's binding energies are tied to one measured line, so the functionals' agreement on their size shows little, and it's their changes between members that test them. The runs have a frozen core, and on our test molecules r²SCAN's 2p shifts of Al, Si, P and S were on average 6 to 7% larger than all-electron PySCF's, by up to 0.6 eV, and some metals' were off by as large a share or more. A small shift whose initial- and final-state parts nearly cancel can be off by a larger one. A member with unlike atoms of an element gives the sort that its note names. Unless the quantity names an element, that atom can be of another element from one member to the next, as the one that binds comes first. Outside metals each face has its own zero, its vacuum level, so a change of binding energy between faces includes that of their potentials, and spectra wouldn't show it as it stands. Members can differ in their site and coverage, and their own records have the known errors."], "members": [{"member": "Hacac", "note": "2p3/2 of surface Cu bonded to 9 Cu, and to O of the species; its sort is unchecked against measurements", "r²SCAN": -0.34, "RPBE": -0.35, "PBEsol": -0.36}, {"member": "Hhfac", "note": "2p3/2 of surface Cu bonded to 9 Cu, and to C of the species; its sort is unchecked against measurements", "r²SCAN": 0.02, "RPBE": 0.03, "PBEsol": 0.04}, {"member": "Hthd", "note": "2p3/2 of surface Cu bonded to 9 Cu, and to O of the species; its sort is unchecked against measurements", "r²SCAN": -0.33, "RPBE": -0.35, "PBEsol": -0.36}], "agreement": {"margin": 0.1, "all methods": {"on_each_member's_sign": {"agree": 2, "disagree": 0, "too_close_to_tell": 1}, "on_each_pair's_order": {"agree": 2, "disagree": 0, "too_close_to_tell": 1}}, "RPBE against r²SCAN": {"on_each_member's_sign": {"agree": 2, "disagree": 0, "too_close_to_tell": 1}, "on_each_pair's_order": {"agree": 2, "disagree": 0, "too_close_to_tell": 1}, "mean_difference": -0.00667, "mean_absolute_difference_as_percent_of_the_mean_size": 5.8, "mean_absolute_difference_in_changes_between_members_as_percent_of_their_mean_size": 8.3}, "PBEsol against r²SCAN": {"on_each_member's_sign": {"agree": 2, "disagree": 0, "too_close_to_tell": 1}, "on_each_pair's_order": {"agree": 2, "disagree": 0, "too_close_to_tell": 1}, "mean_difference": -0.01, "mean_absolute_difference_as_percent_of_the_mean_size": 10.1, "mean_absolute_difference_in_changes_between_members_as_percent_of_their_mean_size": 13.9}}}]}